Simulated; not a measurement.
{"series": "The ions of ScH2X, in the gas", "what_changes": "the ligand X", "about": "These values are gathered from the members' own records, and the series may have further members that aren't given here. A pair of members is compared in the methods that have both. The methods disagree on it if two put it in opposite orders, each by more than any stated margin, and it's otherwise too close to tell if one is within that margin. Signs are counted likewise. A percentage is null where the mean size is within the margin. Agreement between methods doesn't show that they're right.", "quantities": [{"quantity": "the vertical ionisation energy, in eV", "methods_and_checks": ["Single points in PySCF, in a triple-zeta basis with diffuse functions (quadruple zeta for CCSD(T)), on ωB97X-D3(BJ) structures, with a shared spin–orbit shift and, unless the value is vertical, zero-point energy. A member may never have been made. The check that follows covers only the members that are marked as within it. On 24 measured vertical ionisation energies of transition metals' compounds (d⁰ and d¹⁰ halides and oxides, metallocenes and two carbonyls), ωB97M-V is off by a mean of 0.22 eV (2.3%), which passes the limit of 5% that was set beforehand, as do its trends."], "members": [{"member": "ScH3 (X = H)", "ωB97M-V": 10.1, "PBE0-D3(BJ)": 9.81, "r²SCAN-D4": 9.69, "B2GP-PLYP-D3(BJ)": 10.01, "CCSD(T)": 10.13}, {"member": "ScH2(NH2) (X = NH2, amido)", "ωB97M-V": 9.61, "PBE0-D3(BJ)": 9.28, "r²SCAN-D4": 9.09, "B2GP-PLYP-D3(BJ)": 9.47, "CCSD(T)": 9.64}, {"member": "ScH2(OH) (X = OH, hydroxo)", "ωB97M-V": 9.69, "PBE0-D3(BJ)": 9.36, "r²SCAN-D4": 9.17, "B2GP-PLYP-D3(BJ)": 9.56, "CCSD(T)": 9.72}], "agreement": {"margin": 0.05, "all methods": {"on_each_member's_sign": {"agree": 3, "disagree": 0}, "on_each_pair's_order": {"agree": 3, "disagree": 0}}, "PBE0-D3(BJ) against ωB97M-V": {"on_each_member's_sign": {"agree": 3, "disagree": 0}, "on_each_pair's_order": {"agree": 3, "disagree": 0}, "mean_difference": -0.317, "mean_absolute_difference_as_percent_of_the_mean_size": 3.2, "mean_absolute_difference_in_changes_between_members_as_percent_of_their_mean_size": 8.2}, "r²SCAN-D4 against ωB97M-V": {"on_each_member's_sign": {"agree": 3, "disagree": 0}, "on_each_pair's_order": {"agree": 3, "disagree": 0}, "mean_difference": -0.483, "mean_absolute_difference_as_percent_of_the_mean_size": 4.9, "mean_absolute_difference_in_changes_between_members_as_percent_of_their_mean_size": 22.4}, "B2GP-PLYP-D3(BJ) against ωB97M-V": {"on_each_member's_sign": {"agree": 3, "disagree": 0}, "on_each_pair's_order": {"agree": 3, "disagree": 0}, "mean_difference": -0.12, "mean_absolute_difference_as_percent_of_the_mean_size": 1.2, "mean_absolute_difference_in_changes_between_members_as_percent_of_their_mean_size": 10.2}, "CCSD(T) against ωB97M-V": {"on_each_member's_sign": {"agree": 3, "disagree": 0}, "on_each_pair's_order": {"agree": 3, "disagree": 0}, "mean_difference": 0.03, "mean_absolute_difference_as_percent_of_the_mean_size": 0.3, "mean_absolute_difference_in_changes_between_members_as_percent_of_their_mean_size": 0.0}}}, {"quantity": "the adiabatic ionisation energy, in eV", "methods_and_checks": ["Single points in PySCF, in a triple-zeta basis with diffuse functions (quadruple zeta for CCSD(T)), on ωB97X-D3(BJ) structures, with a shared spin–orbit shift and, unless the value is vertical, zero-point energy. A member may never have been made. Each ion has the lowest form that any start reached. Other isomers weren't searched for, and may lie lower. The check that follows covers only the members that are marked as within it. On 23 measured adiabatic ionisation energies of transition metals' compounds (small oxides, carbonyls, Cp compounds and three monofluorides), ωB97M-V is off by a mean of 0.22 eV (2.9%), which passes the limit of 5% that was set beforehand, as do its trends."], "members": [{"member": "ScH3 (X = H)", "note": "ScH3⁺ has 1 new H–H contact at a bonding distance (0.76 Å). So this value isn't comparable with an intact ion's.", "ωB97M-V": 7.25, "PBE0-D3(BJ)": 7.2, "r²SCAN-D4": 7.27, "B2GP-PLYP-D3(BJ)": 7.29, "CCSD(T)": 7.48}, {"member": "ScH2(NH2) (X = NH2, amido)", "note": "ScH2(NH2)⁺ has 1 new N–H contact at a bonding distance (1.02 Å). So this value isn't comparable with an intact ion's.", "ωB97M-V": 6.87, "PBE0-D3(BJ)": 6.8, "r²SCAN-D4": 6.91, "B2GP-PLYP-D3(BJ)": 6.96, "CCSD(T)": 7.13}, {"member": "ScH2(OH) (X = OH, hydroxo)", "note": "ScH2(OH)⁺ has 1 new H–H contact at a bonding distance (0.77 Å). So this value isn't comparable with an intact ion's.", "ωB97M-V": 7.16, "PBE0-D3(BJ)": 7.05, "r²SCAN-D4": 7.02, "B2GP-PLYP-D3(BJ)": 7.23, "CCSD(T)": 7.42}], "agreement": {"margin": 0.05, "all methods": {"on_each_member's_sign": {"agree": 3, "disagree": 0}, "on_each_pair's_order": {"agree": 3, "disagree": 0}}, "PBE0-D3(BJ) against ωB97M-V": {"on_each_member's_sign": {"agree": 3, "disagree": 0}, "on_each_pair's_order": {"agree": 3, "disagree": 0}, "mean_difference": -0.0767, "mean_absolute_difference_as_percent_of_the_mean_size": 1.1, "mean_absolute_difference_in_changes_between_members_as_percent_of_their_mean_size": 15.8}, "r²SCAN-D4 against ωB97M-V": {"on_each_member's_sign": {"agree": 3, "disagree": 0}, "on_each_pair's_order": {"agree": 3, "disagree": 0}, "mean_difference": -0.0267, "mean_absolute_difference_as_percent_of_the_mean_size": 0.9, "mean_absolute_difference_in_changes_between_members_as_percent_of_their_mean_size": 47.4}, "B2GP-PLYP-D3(BJ) against ωB97M-V": {"on_each_member's_sign": {"agree": 3, "disagree": 0}, "on_each_pair's_order": {"agree": 3, "disagree": 0}, "mean_difference": 0.0667, "mean_absolute_difference_as_percent_of_the_mean_size": 0.9, "mean_absolute_difference_in_changes_between_members_as_percent_of_their_mean_size": 13.2}, "CCSD(T) against ωB97M-V": {"on_each_member's_sign": {"agree": 3, "disagree": 0}, "on_each_pair's_order": {"agree": 3, "disagree": 0}, "mean_difference": 0.25, "mean_absolute_difference_as_percent_of_the_mean_size": 3.5, "mean_absolute_difference_in_changes_between_members_as_percent_of_their_mean_size": 7.9}}}, {"quantity": "the adiabatic electron affinity, in eV", "methods_and_checks": ["Single points in PySCF, in a triple-zeta basis with diffuse functions (quadruple zeta for CCSD(T)), on ωB97X-D3(BJ) structures, with a shared spin–orbit shift and, unless the value is vertical, zero-point energy. A member may never have been made. Each ion has the lowest form that any start reached. Other isomers weren't searched for, and may lie lower. The check that follows covers only the members that are marked as within it. On 36 measured adiabatic electron affinities of transition metals' compounds (mostly oxides and carbonyls, with only two halides), ωB97M-V is off by a mean of 0.20 eV (9.8%), which passes the limit of 12% that was set beforehand, as do its trends."], "members": [{"member": "ScH3 (X = H)", "ωB97M-V": 0.9, "PBE0-D3(BJ)": 0.94, "r²SCAN-D4": 1.0, "B2GP-PLYP-D3(BJ)": 0.81, "CCSD(T)": 0.8}, {"member": "ScH2(NH2) (X = NH2, amido)", "ωB97M-V": 0.46, "PBE0-D3(BJ)": 0.57, "r²SCAN-D4": 0.65, "B2GP-PLYP-D3(BJ)": 0.48, "CCSD(T)": 0.5}, {"member": "ScH2(OH) (X = OH, hydroxo)", "ωB97M-V": 0.52, "PBE0-D3(BJ)": 0.68, "r²SCAN-D4": 0.76, "B2GP-PLYP-D3(BJ)": 0.55, "CCSD(T)": 0.55}], "agreement": {"margin": 0.05, "all methods": {"on_each_member's_sign": {"agree": 3, "disagree": 0}, "on_each_pair's_order": {"agree": 2, "disagree": 0, "too_close_to_tell": 1}}, "PBE0-D3(BJ) against ωB97M-V": {"on_each_member's_sign": {"agree": 3, "disagree": 0}, "on_each_pair's_order": {"agree": 3, "disagree": 0}, "mean_difference": 0.103, "mean_absolute_difference_as_percent_of_the_mean_size": 16.5, "mean_absolute_difference_in_changes_between_members_as_percent_of_their_mean_size": 27.3}, "r²SCAN-D4 against ωB97M-V": {"on_each_member's_sign": {"agree": 3, "disagree": 0}, "on_each_pair's_order": {"agree": 3, "disagree": 0}, "mean_difference": 0.177, "mean_absolute_difference_as_percent_of_the_mean_size": 28.2, "mean_absolute_difference_in_changes_between_members_as_percent_of_their_mean_size": 31.8}, "B2GP-PLYP-D3(BJ) against ωB97M-V": {"on_each_member's_sign": {"agree": 3, "disagree": 0}, "on_each_pair's_order": {"agree": 3, "disagree": 0}, "mean_difference": -0.0133, "mean_absolute_difference_as_percent_of_the_mean_size": 7.4, "mean_absolute_difference_in_changes_between_members_as_percent_of_their_mean_size": 27.3}, "CCSD(T) against ωB97M-V": {"on_each_member's_sign": {"agree": 3, "disagree": 0}, "on_each_pair's_order": {"agree": 2, "disagree": 0, "too_close_to_tell": 1}, "mean_difference": -0.01, "mean_absolute_difference_as_percent_of_the_mean_size": 9.0, "mean_absolute_difference_in_changes_between_members_as_percent_of_their_mean_size": 31.8}}}, {"quantity": "the peak of the total cross section for ionisation by electrons, in Å²", "methods_and_checks": ["The binary-encounter-Bethe (BEB) model, on PySCF's Hartree–Fock orbitals with its threshold moved to DFT's ionisation energy, or on G₀W₀'s levels from ωB97X-D3(BJ). Both have core potentials beyond Ne. On 1 measured peak cross section of a transition metal's compound, BEB on Hartree–Fock's levels is off by 0.30 Å² (2.0%), but that is too few to judge."], "members": [{"member": "ScH3 (X = H)", "BEB on Hartree–Fock's levels": 5.88, "BEB on G₀W₀'s levels": 5.87}, {"member": "ScH2(NH2) (X = NH2, amido)", "BEB on Hartree–Fock's levels": 7.5, "BEB on G₀W₀'s levels": 8.08}, {"member": "ScH2(OH) (X = OH, hydroxo)", "BEB on Hartree–Fock's levels": 6.54, "BEB on G₀W₀'s levels": 7.14}], "agreement": {"BEB on G₀W₀'s levels against BEB on Hartree–Fock's levels": {"on_each_member's_sign": {"agree": 3, "disagree": 0}, "on_each_pair's_order": {"agree": 3, "disagree": 0}, "mean_difference": 0.39, "mean_absolute_difference_as_percent_of_the_mean_size": 6.0, "mean_absolute_difference_in_changes_between_members_as_percent_of_their_mean_size": 37.7}}}, {"quantity": "the mean static electronic polarisability, in Å³", "methods_and_checks": ["ωB97M-V without its VV10 term, in PySCF, with all electrons in x2c-TZVPPall and diffuse functions. The polarisability is the electronic part alone, from the dipole in small static fields. The check that follows covers only the members that are marked as within it. On 16 measured polarisabilities (of hydrides, halides, three metallocenes and OsO4), ωB97M-V is off by a mean of 0.31 Å³ (3.6%), which passes the limit of 6% that was set beforehand, as do its trends."], "members": [{"member": "ScH3 (X = H)", "ωB97M-V": 6.77}, {"member": "ScH2(NH2) (X = NH2, amido)", "ωB97M-V": 7.96}, {"member": "ScH2(OH) (X = OH, hydroxo)", "ωB97M-V": 6.91}]}]}